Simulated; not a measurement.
{"formula": "LaNiO3", "space_group": "Pnma", "property": "orbital make-up of the electronic states", "method": {"name": "r²SCAN+U (U = 2.4 eV on Ni), with Löwdin's projections of the states", "program": "our DFT code", "known_error": "In our tests on eleven compounds of Cr to Ni, VASP's U, which acts on other orbitals than our DFT code's, gave the d states 1 to 9 points more of the valence edge, in one made the lowest empty state another band's, and moved the d states' centre up by up to 0.4 eV and the anion's p down by up to 0.6 in the five where those were compared, while another choice of orbitals often changes a share by 10 to 60% of itself."}, "notes": ["Our DFT code projects the states on free atoms' orbitals, made orthogonal by Löwdin's method, and our own script averages over energy, so counts and shares are approximate.", "A shell's centre is the mean energy of the middle 80% of its filled states, over all its element's atoms, and its marks are the means around their 10% and 90% points. Its count includes its share of the bonds, so a formally empty shell has one too.", "What a shell has below the lowest energy that is counted, as in the 2s bands of N, O and F, is left out, so its count can be short.", "Energies are from the Fermi level, and states are counted down to −12 eV. A shell may have gaps between its marks, so its centre is a mean and needn't be a level. Weight in a distant band can pull a mark far out, and the centre too.", "The U lowers the filled states of the shell that it acts on and raises the empty ones, so these figures depend on its size.", "Densities of states are of both spins, and are converged to about 5%, except beside narrow peaks and in dips. Those at the Fermi level are averaged over about 0.1 eV, so beside a steep edge they take in its tail.", "The rest of the states lies in shells that aren't named, such as most elements' outer s, or in no orbital, as between the atoms. Most metals' empty p shells aren't projected on, so their neighbours' counts and shares take in part of that weight.", "The d shell of La is wide enough to take in part of the neighbours' states, so its weight in the filled states and at the Fermi level can be too high.", "The f shell of La is empty in the free atom, so its count is mixed in from other states, and its weight in the filled states and at the Fermi level depends much on the projection.", "The remaining notes are on the crystal's structure and ground state.", "r²SCAN+U can choose the wrong magnetic order, or give one to a crystal that really has none."], "caution": "The crystal's structure or ground state is in some doubt; see the notes after the results.", "values": {"filled_shells": {"La 5d": {"electrons_per_atom": 1.1, "centre_eV": -3.21, "lower_mark_eV": -5.5, "upper_mark_eV": -1.4}, "La 4f": {"electrons_per_atom": 0.2, "centre_eV": -2.32, "lower_mark_eV": -4.9, "upper_mark_eV": -1.2}, "Ni 3d": {"electrons_per_atom": 8.0, "centre_eV": -3.81, "lower_mark_eV": -5.8, "upper_mark_eV": -1.4}, "O 2p": {"electrons_per_atom": 4.9, "centre_eV": -2.88, "lower_mark_eV": -5.6, "upper_mark_eV": -1.1}}, "states_at_the_fermi_level_per_eV_per_atom": 0.13, "mean_states_per_eV_per_atom_in_ranges_from_the_fermi_level": {"−1.5 to 0 eV": 0.63, "−0.3 to 0 eV": 0.11, "0 to 0.3 eV": 0.13, "0 to 1.5 eV": 0.11}, "shares_at_the_fermi_level_percent": {"O 2p": 67, "Ni 3d": 27, "La 5d": 1, "La 4f": 1, "the rest": 5}, "states_at_the_fermi_level_per_eV_per_atom_of_its_element": {"La 5d": 0.006, "La 4f": 0.004, "Ni 3d": 0.17, "O 2p": 0.14}}, "structure": {"cell": {"a": 5.403, "b": 7.67, "c": 5.496}, "sites": [["La", "4c", 0.0086, 0.25, 0.4968], ["Ni", "4a", 0, 0, 0], ["O", "4c", 0.498, 0.25, 0.5625], ["O", "8d", 0.2401, 0.5338, 0.7404]], "relaxed_in": "r²SCAN+U (U = 2.4 eV on Ni)", "starting_structure": "a calculated one from the Alexandria database"}, "ground_state": {"method": "r²SCAN+U", "program": "our DFT code", "energy_above_hull_meV_per_atom": 0, "magnetic_order": "ferromagnetic"}, "notes_on_the_results": {"notes": ["Within 1.5 eV of the Fermi level the density of states, per eV and atom and averaged over about 0.1 eV, is highest (1.72) at the lower end of that range. Within 1.5 eV of the Fermi level it is lowest (0.098) at +0.75 eV.", "The remaining notes are on the crystal's structure and ground state.", "The electrons with a U may settle in several states, and this is the lowest that a search found in this cell.", "The crystal comes out as a metal with its U, which suits insulators: a U favours moments, and an order of charges or orbitals that would open a gap can be missed."]}, "run_times": {"this_property": ["Our DFT code, r²SCAN+U single point with density of states (20 atoms, 245 k-points, 1,296-point k-mesh for the density of states, spin-polarised): 1.7 min on 16 vCPUs (AMD EPYC)."]}}